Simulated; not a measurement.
{"formula": "Cr3Si", "space_group": "Pm-3n", "property": "shifts of the vibrations at Γ with pressure", "method": {"name": "harmonic modes at Γ, from force constants by displacements in r²SCAN, in cells with 2% less and more volume, with the shape and atoms relaxed, in the same magnetic order", "program": "The DFT code, with our own scripts for the modes and their slopes", "known_error": "In our only test on a metal, Sb, the slope was nearly twice the measured one, while in 14 insulators without moments, half of 62 measured slopes, all under 10 cm⁻¹ per GPa, were met within 0.4."}, "notes": ["A Grüneisen parameter is −d ln ν/d ln V, and a slope is that times the frequency over the bulk modulus, both at zero pressure and 0 K.", "The magnetic order lowers the symmetry, and so splits some lines. Their means are given.", "In our tests, two codes' Grüneisen parameters differed by up to 0.15 for lines above 170 cm⁻¹, and mostly by up to 0.4 for those from 90 to 150, and none under 90 was compared.", "The k-points can move a metal's low modes far: in our tests a denser mesh raised one by half in one metal, and made a large imaginary one real in another.", "The remaining notes are on the crystal's structure and ground state.", "r²SCAN can give a metal moments that are too large, or that the real one lacks, and can choose the wrong order."], "caution": "Some of these results are doubtful; see the notes after them.", "structure": {"cell": {"a": 4.509}, "sites": [["Cr", "6c", 0.25, 0, 0.5], ["Si", "2a", 0, 0, 0]], "relaxed_in": "r²SCAN", "starting_structure": "a measured one from the Crystallography Open Database"}, "values": {"highest_mode_slope_cm-1_per_GPa": 5.3, "highest_mode_gruneisen_parameter": 1.81, "least_gruneisen_parameter_of_modes_from_50_cm-1": 0.49, "modes": [{"frequency_cm-1": 223, "symmetry": "T1u", "allowed_in": "infrared", "gruneisen_parameter": 0.49, "slope_cm-1_per_GPa": 0.8, "kinetic_energy_and_motion": "Cr 97%"}, {"frequency_cm-1": 227, "symmetry": "T2u", "allowed_in": "neither Raman nor infrared", "gruneisen_parameter": 1.32, "slope_cm-1_per_GPa": 2.1, "kinetic_energy_and_motion": "Cr 72%, Si 28%"}, {"frequency_cm-1": 286, "symmetry": "A2g", "allowed_in": "neither Raman nor infrared", "gruneisen_parameter": 0.63, "slope_cm-1_per_GPa": 1.3, "kinetic_energy_and_motion": "Cr 100%"}, {"frequency_cm-1": 290, "symmetry": "T1g", "allowed_in": "neither Raman nor infrared", "gruneisen_parameter": 1.23, "slope_cm-1_per_GPa": 2.5, "kinetic_energy_and_motion": "Cr 100%"}, {"frequency_cm-1": 297, "symmetry": "T2g", "allowed_in": "Raman", "gruneisen_parameter": 1.9, "slope_cm-1_per_GPa": 4.0, "kinetic_energy_and_motion": "Cr 100%"}, {"frequency_cm-1": 311, "symmetry": "Eg", "allowed_in": "Raman", "gruneisen_parameter": 1.19, "slope_cm-1_per_GPa": 2.6, "kinetic_energy_and_motion": "Cr 100%"}, {"frequency_cm-1": 389, "symmetry": "T1u", "allowed_in": "infrared", "gruneisen_parameter": 1.69, "slope_cm-1_per_GPa": 4.7, "kinetic_energy_and_motion": "Si 82%, Cr 18%; stretches Cr–Si"}, {"frequency_cm-1": 414, "symmetry": "T2u", "allowed_in": "neither Raman nor infrared", "gruneisen_parameter": 1.81, "slope_cm-1_per_GPa": 5.3, "kinetic_energy_and_motion": "Si 72%, Cr 28%; stretches Cr–Si"}], "bulk_modulus_GPa": 142}, "ground_state": {"method": "r²SCAN", "program": "dft", "energy_above_hull_meV_per_atom": 0, "magnetic_order": "antiferromagnetic"}, "notes_on_the_results": {"notes": ["If it's really a metal, free electrons largely hide the infrared lines.", "A separate calculation of its harmonic spectrum, by frozen waves, found no imaginary mode at its own wavevectors.", "The remaining notes are on the crystal's structure and ground state.", "Learned potentials relaxed some other structures of this formula and put them higher, and DFT didn't calculate them, so one may still be lower.", "In its magnetic order, a distortion strains the crystal by up to 0.4%, which is averaged out in the structure that is given."]}, "run_times": {"this_property": ["r²SCAN relaxation in a fixed cell, 6 runs (8 atoms, 1,024 k-points, spin-polarised): from 33 s (1 step) to 87 s (3 steps) on 16 vCPUs (AMD EPYC), summing to 6.0 min.", "r²SCAN finite-difference Γ-point phonons with their ground state, 3 runs (8 atoms, 1,024 k-points, spin-polarised): 10 to 13 min each on 16 vCPUs (AMD EPYC), summing to 36 min.", "Together these used 11 vCPU-hours."]}}